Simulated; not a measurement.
{"formula": "RbKMnSe2S", "space_group": "C2/m", "property": "band gap", "method": {"name": "HSE06, without phonons or spin–orbit coupling", "program": "dft", "known_error": "In our tests on 44 magnetic insulators of 3d metals, HSE06 missed the measured gap, mostly an edge of absorption, by 0.7 eV on average, and was usually too wide."}, "notes": ["Whether the gap is direct is judged in the zone of the magnetic cell, which is twice as large as the crystal's primitive cell and folds its bands.", "HSE06 can hold up moments and open a false gap in a compound that is really a metal, as many with one d electron or a mixed valence are.", "The remaining notes are on the crystal's structure and ground state.", "r²SCAN+rVV10 can choose the wrong magnetic order, or give one to a crystal that really has none."], "structure": {"cell": {"a": 12.907, "b": 6.78, "c": 9.5, "beta": 121.18}, "sites": [["Rb", "4i", 0.1989, 0, 0.832], ["K", "4i", 0.4135, 0, 0.6442], ["Mn", "4i", 0.1059, 0, 0.1695], ["Se", "4i", 0.1156, 0, 0.4144], ["Se", "4i", 0.3054, 0, 0.2498], ["S", "4g", 0, 0.2432, 0]], "relaxed_in": "r²SCAN+rVV10", "starting_structure": "a calculated one from the Open Quantum Materials Database"}, "values": {"band_gap_eV": 0.84, "gap_type": "indirect", "least_direct_gap_eV": 1.03}, "ground_state": {"method": "r²SCAN+rVV10", "program": "dft", "energy_above_hull_meV_per_atom": 117, "band_gap_eV": 0.38, "magnetic_order": "antiferromagnetic"}, "notes_on_the_results": {"notes": ["The remaining notes are on the crystal's structure and ground state.", "The crystal's relaxation began in space group P-1 with 12 atoms in the primitive cell, and ended within 0.03 Å of the higher symmetry of space group C2/m."]}, "run_times": {"this_property": ["HSE06 single point with band energies, 2 runs (24 atoms, 12 k-points, bands at 10 k-points, spin-polarised): 96 to 97 s each on 32 vCPUs (Intel Xeon).", "PBEsol+U single point, 4 runs (24 atoms, 6 k-points, spin-polarised): 15 to 27 s each on 4 vCPUs (Intel Xeon), summing to 88 s.", "PBEsol+U search for the lowest filling of the orbitals (24 atoms, 6 k-points, spin-polarised, light settings): 24 s on 4 vCPUs (Intel Xeon).", "Together these used 1.8 vCPU-hours."]}}